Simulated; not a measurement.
{"formula": "Ca(SCN)2", "space_group": "C2/c", "property": "orbital make-up of the electronic states", "method": {"name": "r²SCAN, with Löwdin's projections of the states", "program": "our DFT code", "known_error": "In our tests on 61 crystals, our DFT code and VASP agreed within 0.05 eV on a centre and 1 point on a share nine times in ten, but another choice of orbitals often changes a share by 10 to 60% of itself, and typically moves a centre by 0.1 eV, or by 0.3 for an early metal's d and 0.7 for a metal's p."}, "notes": ["Our DFT code projects the states on free atoms' orbitals, made orthogonal by Löwdin's method, and our own script averages over energy, so counts and shares are approximate.", "A shell's centre is the mean energy of the middle 80% of its filled states, over all its element's atoms, and its marks are the means around their 10% and 90% points. Its count includes its share of the bonds, so a formally empty shell has one too.", "What a shell has below the lowest energy that is counted, as in the 2s bands of N, O and F, is left out, so its count can be short.", "Energies are from the valence-band top, and states are counted down to −12 eV. A shell may have gaps between its marks, so its centre is a mean and needn't be a level. Weight in a distant band can pull a mark far out, and the centre too.", "The shares of the highest filled and the lowest empty state are means over any states that are degenerate with them. Those within 0.3 eV can differ, since a flatter band nearby can outweigh that state.", "The rest of the states lies in shells that aren't named, such as most elements' outer s, or in no orbital, as between the atoms. Most metals' empty p shells aren't projected on, so their neighbours' counts and shares take in part of that weight.", "The empty d shell of Ca is projected on for the shares, and not for the counts.", "The d shell of Ca is wide enough to take in part of the neighbours' states, so its weight in the filled states can be too high.", "The remaining notes are on the crystal's structure and ground state.", "The gap in r²SCAN is typically 20 to 30% too narrow, by our tests."], "values": {"filled_shells": {"C 2p": {"electrons_per_atom": 2.1, "centre_eV": -4.27, "lower_mark_eV": -5.6, "upper_mark_eV": -3.4}, "N 2p": {"electrons_per_atom": 3.8, "centre_eV": -3.63, "lower_mark_eV": -5.6, "upper_mark_eV": -0.6}, "S 3p": {"electrons_per_atom": 4.3, "centre_eV": -2.22, "lower_mark_eV": -6.3, "upper_mark_eV": -0.4}}, "shares_within_0.3_eV_of_the_valence_band_top_percent": {"S 3p": 69, "N 2p": 26, "Ca 3d": 3, "C 2p": 1, "the rest": 1}, "shares_within_0.3_eV_of_the_conduction_band_bottom_percent": {"C 2p": 34, "Ca 3d": 32, "N 2p": 20, "S 3p": 4, "the rest": 11}, "shares_of_the_highest_filled_state_percent": {"S 3p": 69, "N 2p": 27, "Ca 3d": 3, "C 2p": 1, "the rest": 1}, "shares_of_the_lowest_empty_state_percent": {"C 2p": 34, "Ca 3d": 29, "N 2p": 20, "S 3p": 3, "the rest": 15}}, "structure": {"cell": {"a": 9.754, "b": 6.404, "c": 7.761, "beta": 90.29}, "sites": [["Ca", "4e", 0, 0.0883, 0.25], ["C", "8f", 0.1162, 0.3599, 0.8979], ["N", "8f", 0.0566, 0.2128, 0.95], ["S", "8f", 0.2006, 0.4426, 0.3233]], "relaxed_in": "r²SCAN", "starting_structure": "a measured one from the Crystallography Open Database"}, "ground_state": {"method": "r²SCAN", "program": "our DFT code", "energy_above_hull_meV_per_atom": 193, "magnetic_order": "none"}, "run_times": {"this_property": ["Our DFT code, r²SCAN single point with density of states, 2 runs (14 atoms, 100 k-points, 847-point k-mesh for the density of states): 17 to 21 s each on 16 vCPUs (AMD EPYC).", "Of these, the runs added for the analysis of the shells (methods run: r²SCAN) used 4.5 vCPU-minutes.", "Of these, the runs added for the analysis of the band edges (methods run: r²SCAN) used 5.6 vCPU-minutes.", "A calculation may also rest on runs that weren't added for it."]}}